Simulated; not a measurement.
{"material": "amorphous Ti₈₈Ta₁₂ oxide", "nominal_atomic_percent": {"O": 67.32, "Ta": 3.92, "Ti": 28.76}, "how_its_cells_were_made": "The learned potential PET-MAD-S 1.6 cooled 6 melts of about 101 atoms (starting temperature 2800 to 3400 K) at 62 to 74 K/ps, with its pressure corrected to DFT's, to 45% of their starting temperature, and then to 300 K in a few ps. VASP, in r²SCAN+rVV10 without spin, then relaxed each glass's atoms and volume at 0 K. Springs kept the hot anions from pairing. So fast a quench leaves more disorder than a real glass has, and the composition may really crystallise or unmix.", "cell": "Number 6 of 6. One cell's values scatter about the glass's.", "atoms_in_the_cell": {"O": 68, "Ta": 4, "Ti": 29}, "structure": {"method": "A learned potential's quench, last relaxed in r²SCAN+rVV10 by our DFT code.", "cubic_cell_side_angstrom": 10.59, "positions_angstrom": {"O": [[4.17, 1.96, 3.95], [6.18, 6.26, 6.79], [8.43, 7.75, 7.34], [5.96, 8.7, 7.86], [1.77, 8.02, 10.19], [3.68, 2.78, 7.13], [9.74, 7.67, 4.87], [8.54, 0.56, 10.53], [10.49, 0.72, 6.08], [3.65, 1.97, 1.27], [5.11, 7.22, 3.72], [4.96, 0.08, 6.32], [9.83, 2.48, 4.37], [7.76, 8.43, 9.91], [0.05, 9.43, 8.42], [2.97, 6.9, 8.54], [1.26, 1.02, 3.08], [10.0, 3.9, 9.6], [1.84, 9.08, 4.62], [2.63, 3.53, 9.81], [7.89, 0.39, 5.57], [10.44, 6.64, 8.57], [2.08, 1.29, 8.72], [1.83, 3.21, 4.92], [0.51, 2.01, 0.24], [5.09, 10.43, 1.41], [7.4, 6.19, 3.22], [7.91, 0.08, 7.99], [3.47, 5.33, 6.44], [5.53, 7.53, 0.89], [1.02, 7.14, 6.46], [6.78, 5.21, 1.09], [4.74, 1.34, 9.38], [3.29, 8.31, 1.62], [1.3, 3.89, 7.52], [1.85, 3.73, 1.96], [0.86, 7.53, 2.48], [10.17, 1.55, 8.38], [6.92, 8.63, 5.27], [2.28, 9.29, 7.38], [7.59, 3.04, 9.96], [5.95, 2.6, 5.86], [8.29, 3.11, 6.74], [2.17, 10.56, 0.78], [8.94, 6.71, 0.84], [9.16, 0.15, 3.26], [9.02, 2.59, 1.7], [5.83, 3.97, 8.09], [7.05, 8.71, 2.53], [4.48, 4.44, 2.51], [2.38, 0.76, 5.89], [4.27, 9.78, 3.91], [5.81, 4.94, 4.76], [10.05, 4.98, 3.09], [7.89, 5.72, 9.18], [8.17, 5.57, 5.63], [4.94, 3.91, 10.41], [0.57, 5.65, 0.58], [10.23, 9.25, 0.48], [10.46, 5.0, 5.87], [5.27, 6.53, 9.17], [3.13, 5.89, 0.73], [1.76, 5.87, 4.19], [4.07, 7.95, 6.06], [6.38, 2.67, 2.1], [4.07, 9.22, 9.77], [7.68, 3.52, 3.98], [6.7, 0.65, 3.39]], "Ta": [[1.14, 0.25, 7.55], [6.3, 4.49, 2.86], [3.86, 7.38, 10.33], [4.91, 8.65, 2.52]], "Ti": [[9.78, 5.72, 10.01], [6.72, 4.13, 6.4], [6.49, 6.74, 4.88], [1.81, 4.75, 5.89], [3.48, 4.14, 0.98], [3.36, 9.52, 5.55], [1.74, 1.76, 1.51], [1.26, 8.84, 1.1], [9.17, 2.26, 10.52], [0.99, 2.98, 8.99], [7.37, 7.06, 1.48], [0.95, 7.56, 4.39], [1.33, 7.82, 8.23], [6.65, 9.89, 6.72], [6.62, 4.49, 9.8], [9.07, 9.69, 9.68], [7.08, 7.39, 8.52], [8.3, 1.87, 3.14], [4.36, 1.79, 5.79], [5.1, 1.43, 2.54], [7.76, 9.85, 3.89], [1.01, 5.45, 2.31], [4.36, 6.62, 7.26], [4.21, 2.96, 8.85], [0.96, 1.65, 4.72], [9.33, 4.3, 4.6], [3.93, 0.21, 10.57], [9.64, 6.71, 6.43], [8.81, 1.35, 6.92]]}}, "density": {"method": "The volume that VASP's r²SCAN+rVV10 gave after the learned potential's quench.", "known_error": "It was 4% from the measured density (root mean square) in 45 oxide glasses and dense films.", "g_per_cm3": 4.47}, "thermal_conductivity": {"method": "Calculated by the harmonic theory of Allen and Feldman, in r²SCAN+rVV10 without spin, by our plane-wave PAW DFT code. That relaxed the cell's atoms again at its volume, to 0.003 eV/Å, and found its force constants by perturbation theory, at 500 eV and Γ. They were interpolated to 4×4×4 wavevectors, with the long-ranged forces of the Born charges. A mode's diffusivity sums its couplings to the others by the heat flux, and we gave that sum's delta function a Gaussian's standard deviation of 1.2 meV, which is four spacings of the lower half of the modes. The modes have Bose–Einstein statistics, and the structure is frozen at every temperature. Anharmonicity, the long free paths of sound waves, any electrons' heat and a film's interfaces are left out.", "known_error": "It usually reads low, and it failed its check on films. For about 55 bulk oxide glasses at room temperature, it gave a median 0.8 of the measured value, and 0.65 to 1.1 for eight in ten. About a quarter of those were measured as diffusivities, which we multiplied by our own heat capacities. For 19 oxide and nitride films the median was 0.8 too, but that range was 0.5 to 1.6, and it predicted the changes between one laboratory's films no better than assuming none. In–Zn and In–Ga–Zn oxides read 0.45 to 0.75, and no oxide of Hf or Zr could be checked. Other temperatures are nearly unchecked, and the cold values can be much lower still, as Si₃N₄'s was at 100 K.", "at_300_k_w_per_m_k": 1.03, "along_x_y_and_z_at_300_k_w_per_m_k": [1.03, 1.08, 0.998], "by_temperature_w_per_m_k": {"100 K": 0.459, "150 K": 0.674, "200 K": 0.833, "250 K": 0.949, "300 K": 1.03, "400 K": 1.15, "500 K": 1.21, "600 K": 1.25}}, "dielectric_response": {"method": "Perturbation theory in r²SCAN+rVV10 by our DFT code, on a shifted 2×2×2 mesh, with the ions' part from the harmonic modes at Γ. One soft mode can dominate that part in a cell.", "known_error": "These weren't themselves checked against measurements. In 356 oxide cells both constants were a median 2% above those of a method in VASP, whose static constant erred by about 25% against measured oxides. That one was 1.6 to 1.8 times too high for five of nine films with much La or Zr, and only 0.4 to 0.6 of the four highest measured constants, those of Nb₂O₅, SrTa₂O₆, LaLuO₃ and a bismuth borate.", "electronic_dielectric_constant": 5.36, "static_dielectric_constant": 30.0, "mean_born_charges_e": {"O": -2.65, "Ta": 6.03, "Ti": 5.39}}, "run_times": ["r²SCAN+rVV10 relaxation, perturbation theory with a field and Allen–Feldman sums in our DFT code (101 atoms): 699 s on 16 vCPUs (AMD EPYC)."]}